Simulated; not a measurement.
{"formula": "C6H16FeN2O6P2", "space_group": "P-1", "property": "effective masses", "method": {"name": "r²SCAN+rVV10 without spin–orbit coupling or phonons, as the bare bands' conductivity masses, averaged over each edge's carriers at 300 K", "program": "The DFT code and BoltzTraP2 26.3.1"}, "notes": ["A carrier's mass is the harmonic mean over directions.", "The distance to the next band is the least at one k-point, among the states within 0.1 eV of the edge.", "A density-of-states mass gives the effective density of states at 300 K, and can lie under the conductivity mass where a band isn't parabolic.", "Values are capped at 50 mₑ. A heavier mass is only rough, and the interpolation's noise can make it far too light.", "Coordinates of k are in the reciprocal axes of the conventional cell.", "The remaining notes are on the crystal's structure and ground state.", "In a crystal of molecules, the gap in r²SCAN+rVV10 was typically 35 to 45% narrower than by G₀W₀ in our tests."], "caution": "Some of these results are doubtful; see the notes after them.", "values": {"electron_mass_mₑ": 43, "electron_masses_by_direction_mₑ": {"at 3° from [1−10]": 16, "at 12° from [110]": "over 50", "normal to the ab plane": "over 50"}, "electron_density_of_states_mass_mₑ": 20, "effective_density_of_conduction_states_at_300_K_per_cm3": 2.3e+21, "conduction_bottom_at": "near k = (0.23, −0.21, 0.39)", "distance_to_the_next_conduction_band_eV": 0.01, "hole_mass_mₑ": 26, "hole_masses_by_direction_mₑ": {"at 7° from a": 13, "at 14° from the normal to the ac plane": 28, "normal to the ab plane": "over 50"}, "hole_density_of_states_mass_mₑ": 14, "effective_density_of_valence_states_at_300_K_per_cm3": 1.3e+21, "valence_top_at": "zone-boundary point k = (0.5, 0, 0)", "distance_to_the_next_valence_band_eV": 0.16}, "structure": {"cell": {"a": 7.412, "b": 8.525, "c": 10.835, "alpha": 96.17, "beta": 104.46, "gamma": 110.45}, "sites": [["N", "2i", 0.1447, 0.3732, 0.0236], ["N", "2i", 0.265, 0.117, 0.9094], ["H", "2i", 0.0044, 0.6111, 0.4659], ["H", "2i", 0.0788, 0.9102, 0.4478], ["H", "2i", 0.116, 0.5761, 0.3453], ["H", "2i", 0.1186, 0.7512, 0.7026], ["H", "2i", 0.1662, 0.2097, 0.4314], ["H", "2i", 0.2193, 0.6745, 0.8844], ["H", "2i", 0.1771, 0.166, 0.1732], ["H", "2i", 0.3066, 0.8817, 0.4552], ["H", "2i", 0.3087, 0.7324, 0.174], ["H", "2i", 0.3733, 0.1786, 0.6294], ["H", "2i", 0.3858, 0.5116, 0.5999], ["H", "2i", 0.3654, 0.1919, 0.3218], ["H", "2i", 0.36, 0.9197, 0.1109], ["H", "2i", 0.4542, 0.7068, 0.8583], ["H", "2i", 0.3934, 0.9365, 0.7071], ["H", "2i", 0.542, 0.4627, 0.7303], ["Fe", "2i", 0.167, 0.2607, 0.9015], ["C", "2i", 0.031, 0.6468, 0.3764], ["C", "2i", 0.1479, 0.8401, 0.3976], ["C", "2i", 0.2031, 0.1306, 0.2682], ["C", "2i", 0.2903, 0.6528, 0.811], ["C", "2i", 0.3446, 0.8699, 0.1981], ["C", "2i", 0.3886, 0.4191, 0.6625], ["P", "2i", 0.1261, 0.8948, 0.2364], ["P", "2i", 0.2107, 0.4191, 0.7565], ["O", "2i", 0.0903, 0.186, 0.3382], ["O", "2i", 0.1219, 0.4431, 0.1161], ["O", "2i", 0.2432, 0.733, 0.7053], ["O", "2i", 0.3313, 0.2578, 0.5798], ["O", "2i", 0.3081, -0.0033, 0.919], ["O", "2i", 0.474, 0.0504, 0.6953]], "relaxed_in": "r²SCAN+rVV10", "starting_structure": "a measured one from the Crystallography Open Database"}, "ground_state": {"method": "r²SCAN+rVV10", "program": "dft", "energy_above_hull_meV_per_atom": 426, "magnetic_order": "none"}, "notes_on_the_results": {"notes": ["The conduction band comes within 0.02 eV of its bottom at a point near k = (0.38, −0.13, 0.12) too.", "Electrons, whose edge lies at a point near k = (0.23, −0.21, 0.39): 16.3 mₑ at 3° from [1−10], 150 at 12° from [110] and 560 normal to the ab plane, with a harmonic mean of 43.0. Their band comes within 0.02 eV of that edge at a point near k = (0.38, −0.13, 0.12), where the gap counts as direct. Their density-of-states mass, with all bands and valleys, is 20.5 mₑ. At the edge's own wavevector, the next band lies 0.07 eV higher. Among the states within 0.1 eV of the edge, that vertical distance falls to about 0.01 eV.", "The valence band comes within 0.02 eV of its top at a point near k = (0.38, −0.13, 0.12) too.", "Holes, whose edge lies at the zone-boundary point k = (0.5, 0, 0): 12.8 mₑ at 7° from a, 27.6 at 14° from the normal to the ac plane and 630 normal to the ab plane, with a harmonic mean of 25.9. Their band comes within 0.02 eV of that edge at a point near k = (0.38, −0.13, 0.12), where the gap counts as direct. Their density-of-states mass, with all bands and valleys, is 13.8 mₑ. At the edge's own wavevector, the next band lies 0.30 eV lower. Among the states within 0.1 eV of the edge, that vertical distance falls to about 0.16 eV.", "HSE06 puts the conduction bottom at Γ, so the electrons' masses may differ from these.", "A check of the slopes at some points suggests that the interpolation makes the electrons about 13% too heavy.", "The remaining notes are on the crystal's structure and ground state.", "Its volume ends 7% smaller than in the measured structure from which it began. The calculation leaves out thermal and zero-point expansion."], "on_the_method": {"known_error": "We have no test on crystals of molecules or on bands as narrow as its electrons' and holes', whose masses depend strongly on the functional, and whose real carriers often hop as small polarons."}}, "run_times": {"this_property": ["r²SCAN+rVV10 single point with band energies, 5 runs (66 atoms, 18 k-points): from 10 s (bands at 2 k-points) to 95 s (bands at 320 k-points) on 16 vCPUs, summing to 3.2 min.", "BoltzTraP2, band interpolation and Boltzmann transport (66 atoms, 9 bands, 143 irreducible k-points): 3 s on 4 vCPUs (Intel Xeon).", "Together these used 52 vCPU-minutes."]}}